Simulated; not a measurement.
{"formula": "MgCrTeO6", "space_group": "P-31c", "property": "band gap", "method": {"name": "HSE06, without phonons or spin–orbit coupling", "program": "dft", "known_error": "In our tests on 44 magnetic insulators of 3d metals, HSE06 missed the measured gap, mostly an edge of absorption, by 0.7 eV on average, and was usually too wide."}, "notes": ["The least direct gap is taken within one spin.", "HSE06 can hold up moments and open a false gap in a compound that is really a metal, as many with one d electron or a mixed valence are.", "HSE06 with spin–orbit coupling isn't set up here for magnets.", "Spin–orbit coupling, which is left out, may change this gap.", "The remaining notes are on the crystal's structure and ground state.", "Without a U, r²SCAN can turn an insulating oxide or halide with moments into a metal.", "r²SCAN can give a metal moments that are too large, or that the real one lacks, and can choose the wrong order."], "caution": "The crystal's structure or ground state is in some doubt; see the notes after the results.", "values": {"band_gap_eV": 1.09, "gap_type": "indirect", "valence_top_at": "M", "conduction_bottom_at": "Γ", "least_direct_gap_eV": 1.21, "least_direct_gap_at": "M", "band_gap_with_spin_orbit_eV": null}, "structure": {"cell": {"a": 4.997, "c": 8.478}, "sites": [["Mg", "2c", "1/3", "2/3", 0.25], ["Cr", "2b", 0, 0, 0], ["Te", "2d", "2/3", "1/3", 0.25], ["O", "12i", 0.0172, 0.3364, 0.6255]], "relaxed_in": "r²SCAN", "starting_structure": "a calculated one from the Alexandria database"}, "ground_state": {"method": "r²SCAN", "program": "dft", "energy_above_hull_meV_per_atom": 162, "band_gap_eV": 0.0, "band_gap_with_spin_orbit_eV": 0.0, "magnetic_order": "ferromagnetic"}, "notes_on_the_results": {"notes": ["Both edges belong to the majority spin.", "The structure was relaxed as a metal's, since r²SCAN leaves it no gap.", "The remaining notes are on the crystal's structure and ground state.", "The Cr ions lie on a symmetry axis and, by a rough count from the net moment, may have their d level partly filled. Uniform strains that split it led to no clearly lower state, but no run started from a Jahn–Teller distortion that alternates from ion to ion. So r²SCAN could have missed a gap that needs such a distortion, or an order of the orbitals or charges."]}, "run_times": {"this_property": ["HSE06 single point with band energies (18 atoms, 96 k-points, bands at 10 k-points, spin-polarised): 2.9 min on 16 vCPUs (AMD EPYC)."]}}